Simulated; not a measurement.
{"formula": "PdAuZn6", "space_group": "C2/m", "property": "optical response and colour of a metal", "method": {"name": "r²SCAN", "program": "dft", "known_error": "In our tests on 21 metals, its reflectance near 633 nm missed the measured one by 4 percentage points in the median, but by 19 to 28 in copper, TiN and AuAl₂, and in an earlier test by 38 in VN."}, "notes": ["The spectrum is that of independent particles, without local fields or spin–orbit coupling. The free electrons' damping isn't calculated, but taken as 0.1 eV. The transitions between bands are smeared by 0.1 eV, and their lifetimes, which would smooth peaks and dips, are left out.", "A reflectance is a flat surface's at normal incidence, and the colour is that of its mirror reflection in daylight. They and ε are means over polarisations. The film is free-standing and has that mean ε, and the sunlight is AM1.5G. The sphere is far smaller than the wavelength, and a value for a range is a mean over photon energy.", "The lowest plasmon is taken as the first energy at which ε₁ rises through zero with an ε₂ under 2, or under 5 if that zero is sharp. The strongest peak of energy loss can lie far higher. Over 8 eV ε₁ often grazes zero, so the plasmon can be many eV wide, and another zero could have counted. Its energy hasn't been tested against measurement."], "values": {"unscreened_plasma_energy_of_free_electrons_eV": 7.4, "least_unscreened_plasma_energy_over_polarisations_eV": 6.65, "polarisation_of_plasmon_and_onset": "in the direction in which the crystal conducts best", "lowest_plasmon_eV": 11.82, "interband_onset_eV": null, "reflectance_percent": {"450 nm": 62, "550 nm": 71, "633 nm": 74, "650 nm": 74}, "permittivity_at_633_nm": {"ε1": -17, "ε2": 22}, "interband_ε2": {"0.5 eV": 40, "0.75 eV": 38, "1 eV": 42, "1.25 eV": 36, "1.5 eV": 31, "2 eV": 21, "3 eV": 12, "5 eV": 4.8}, "plasmonic_quality_−ε1/ε2_at_633_nm": 0.76, "colour_CIELAB": {"L*": 87, "a*": 2, "b*": 7, "C*": 7}, "sunlight_absorbed_by_an_opaque_piece_percent": 26, "daylight_through_a_10_nm_film_percent": 22, "width_of_hyperbolic_range_eV": 0.0, "absorption_of_a_small_sphere_in_water_um2_per_um3": {"400 to 700 nm": 15, "700 to 1350 nm": 2.8}, "mean_interband_ε2_from_800_to_2500_nm": 37}, "structure": {"cell": {"a": 11.939, "b": 4.468, "c": 4.785, "beta": 113.38}, "sites": [["Pd", "2a", 0, 0, 0], ["Au", "2d", 0, 0.5, 0.5], ["Zn", "4i", 0.1283, 0, 0.5836], ["Zn", "4i", 0.2453, 0, 0.1755], ["Zn", "4i", 0.3739, 0, 0.8402]], "relaxed_in": "r²SCAN", "starting_structure": "a calculated one from the Alexandria database"}, "ground_state": {"method": "r²SCAN", "program": "dft", "energy_above_hull_meV_per_atom": 61, "magnetic_order": "none"}, "notes_on_the_results": {"notes": ["The free electrons' plasma energy is 7.40 eV (8.2 along b, 7.3 perpendicular to the bc plane and 6.6 along c). The plasmon is given for light polarised in the direction in which the crystal conducts best. With the transitions between bands, the lowest plasmon lies at 11.82 eV, where that polarisation's ε₁ rises through zero and ε₂, with the free electrons' part, is 1.6.", "For light polarised in the direction in which the crystal conducts best, the ε₂ of the transitions between bands is already over 1 at 0.3 eV, the lowest energy that is looked at, so no onset is given. A clear window, in which it stays under 1 just above the plasmon, is looked for only where the plasmon lies under 5 eV.", "At 633 nm, depending on the polarisation, the reflectance runs from 70 to 77%, a contrast of 7 points.", "The absorption of a small sphere of it in water has no strong, clear peak between 0.5 and 5 eV, but rises to 108 μm² per μm³ by 5 eV. The sphere's plasmon needs ε₁ near −3.5 and a small ε₂."]}, "run_times": {"this_property": ["r²SCAN single point with independent-particle optics (8 atoms, 480 k-points, 240-point k-mesh for the optics, 98 bands, k·p interpolation between the k-points): 2.1 min on 4 vCPUs (Intel Xeon)."]}}